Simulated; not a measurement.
{"formula": "LiTl3Mo2O8", "space_group": "P6_3mc", "property": "Pockels effect", "method": {"name": "r²SCAN perturbation theory for χ⁽²⁾, the Raman tensors, the Born charges and the vibrations at Γ, in a clamped cell at 0 K and at low optical frequency", "program": "The DFT code, with our own scripts for combining those by Veithen, Gonze and Ghosez's formula", "known_error": "The error of these figures isn't known, since our tests against measurement counted no such run."}, "notes": ["The values leave out spin–orbit coupling.", "The remaining notes are on the crystal's structure and ground state.", "In a wide-gap oxide of Ti, V, Nb, Ta, Mo or W, the gap in r²SCAN is typically 0 to 15% below the measured edge of absorption, by our tests.", "With spin–orbit coupling a gap in r²SCAN is usually too narrow, so it needn't be nearer the real one than the gap without."], "caution": "Some of these results are doubtful; see the notes after them.", "structure": {"cell": {"a": 6.007, "c": 15.779}, "sites": [["Li", "2b", "1/3", "2/3", 0], ["Tl", "2a", 0, 0, 0.1021], ["Tl", "2a", 0, 0, 0.3575], ["Tl", "2b", "1/3", "2/3", 0.199], ["Mo", "2b", "1/3", "2/3", 0.5023], ["Mo", "2b", "1/3", "2/3", 0.7724], ["O", "2b", "1/3", "2/3", 0.391], ["O", "2b", "1/3", "2/3", 0.8824], ["O", "6c", 0.1711, 0.8289, 0.7366], ["O", "6c", 0.4932, 0.5068, 0.5421]], "relaxed_in": "r²SCAN", "starting_structure": "a measured one from the Crystallography Open Database"}, "values": {"largest_r_pm_per_V": null, "largest_n3r_pm_per_V": null, "largest_n3r_over_the_permittivity_along_the_field_pm_per_V": null}, "ground_state": {"method": "r²SCAN", "program": "dft", "energy_above_hull_meV_per_atom": 0, "magnetic_order": "none"}, "notes_on_the_results": {"notes": ["This run failed a check, so its figures are only in these notes, as calculated, and aren't given as values. The polar vibrations' springs are so weak, above all that of the one at 22 cm⁻¹, that an error of 0.06 eV/Å² in the force constants could change the result by more than a quarter. That vibration's kinetic energy is 63% Tl, 18% Mo and 17% O.", "The electrons' response keeps r²SCAN's own gap, which is about 4.2 eV on its k-mesh, though a mesh can miss the band edges. The cell is clamped, as above its acoustic resonances, so the part that a piezoelectric strain adds is left out.", "r in pm/V, with its electrons' and its ions' parts in brackets, and x along a and z along c: r₅₁ = +5.82 (+0.47, +5.36), r₃₃ = −4.18 (−0.03, −4.15), r₁₃ = +3.36 (+0.45, +2.91), and symmetry gives the rest.", "The largest coefficient for any polarisation of the light and direction of the field is 5.85 pm/V, for light polarised at θ = 43° from z, at any φ, and a field at θ = 83° and at the light's φ plus 180°. The clamped permittivity along that field is 27.2.", "Of that coefficient, taken as positive, the electrons give +0.44 pm/V and the ions +5.41. The ions' largest parts come from the vibrations at 22 cm⁻¹ (+4.09 pm/V, with its kinetic energy 63% on Tl, 18% on Mo and 17% on O) and 38 cm⁻¹ (+0.99 pm/V, with 55% on Tl, 24% on Mo and 20% on O). With the force constants stiffer by an assumed error of 0.06 eV/Å², the largest r would be about 4.17 pm/V. With them as much softer, it could change far more.", "The electrons' refractive index n at low frequency is 1.996 for light polarised across c and 1.972 along it. A field E changes the refractive index n by −n³rE/2.", "The product n³r reaches 45.6 pm/V, for about the same light and field as r.", "The ratio of n³r to the clamped permittivity along the field reaches 1.89 pm/V, for light polarised along c and a field along c. There n is 1.972, the clamped permittivity is 17.0, and r is 4.18 pm/V, of which the electrons give +0.03 pm/V and the ions +4.15. The ions' largest parts come from the vibrations at 60 cm⁻¹ (+1.95 pm/V, with its kinetic energy 40% on Tl, 38% on Mo and 22% on O) and 35 cm⁻¹ (+1.94 pm/V, with 87% on Tl)."]}, "run_times": {"this_property": ["r²SCAN DFPT Raman tensors and χ⁽²⁾ with their ground state (28 atoms, 9 k-points, 32-point k-mesh for the density and further k-points of its own for the field's response): 3.3 min on 16 vCPUs (Intel Xeon).", "r²SCAN DFPT Γ-point phonons, permittivity and Born charges with their ground state (28 atoms, 32 k-points, further k-points of its own for the field's response): 86 s on 16 vCPUs (AMD EPYC).", "Together these used 75 vCPU-minutes."]}}